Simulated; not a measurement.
{"formula": "Y2HfRh2", "space_group": "P4/mbm", "property": "plasma frequency and Fermi velocity", "method": {"name": "r²SCAN", "program": "The DFT code and BoltzTraP2 26.3.1", "known_error": "In our tests on 28 metals, its plasma frequencies missed the measured ones by 13% in the median and were mostly too high, most of all in the magnets Fe and FeSn, at 1.7 and 2.6 times the measured."}, "notes": ["BoltzTraP2 interpolated the bands from 252 irreducible k-points. The sums over the Fermi surface are at 300 K, without spin–orbit coupling. The plasma frequency is Drude's, unscreened. All electrons are taken to have one mean free path λ, which isn't calculated. Correlations that make electrons heavier are left out."], "structure": {"cell": {"a": 7.049, "c": 4.346}, "sites": [["Y", "4g", 0.171, 0.671, 0], ["Hf", "2b", 0, 0, 0.5], ["Rh", "4h", 0.3599, 0.8599, 0.5]], "relaxed_in": "r²SCAN", "starting_structure": "a calculated one from the Alexandria database"}, "values": {"plasma_frequency_eV": 3.15, "rms_fermi_velocity_1e5_m_per_s": 3.24, "resistivity_times_mean_free_path_1e-16_ohm_m2": 17.8, "lowest_plasma_frequency_eV": 2.75, "highest_plasma_frequency_eV": 3.82, "resistivity_times_mean_free_path_along_best_axis_1e-16_ohm_m2": 11.0, "resistivity_times_mean_free_path_along_worst_axis_1e-16_ohm_m2": 25.8}, "ground_state": {"method": "r²SCAN", "program": "dft", "energy_above_hull_meV_per_atom": 91, "magnetic_order": "none"}, "notes_on_the_results": {"notes": ["The plasma frequency is 2.75 eV in the ab plane and 3.82 along c, with a root mean square of 3.15. On their own k-mesh, these sums have 0.78 states per eV and atom at the Fermi level.", "The resistivity times λ is 25.8 × 10⁻¹⁶ Ω m² in the ab plane and 11.0 along c, with a harmonic mean of 17.8."]}, "run_times": {"this_property": ["r²SCAN single point with band energies (10 atoms, 192 k-points, bands at 48 k-points): 18 s on 4 vCPUs (AMD EPYC).", "r²SCAN single point with band energies, 4 runs (10 atoms, 192 k-points): from 10 s (bands at 252 k-points) to 19 s (bands at 320 k-points) on 16 vCPUs (AMD EPYC), summing to 55 s.", "BoltzTraP2, band interpolation and Boltzmann transport, 3 runs (10 atoms, 6 bands): from 3 s (48 irreducible k-points) to 5 s (252 irreducible k-points) on 4 vCPUs (AMD EPYC), summing to 12 s.", "Together these used 17 vCPU-minutes."]}}